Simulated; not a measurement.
{"material": "amorphous Al₅₀Sc₅₀ oxide", "nominal_atomic_percent": {"Al": 20.0, "O": 60.0, "Sc": 20.0}, "how_its_cells_were_made": "The learned potential PET-MAD-S 1.6 cooled 6 melts of about 100 atoms (starting temperature 3400 to 3600 K) at 74 to 230 K/ps, with its pressure corrected to DFT's, to 45% of their starting temperature, and then to 300 K in a few ps. VASP, in r²SCAN+rVV10 without spin, then relaxed each glass's atoms and volume at 0 K. Springs kept the hot anions from pairing. So fast a quench leaves more disorder than a real glass has, and the composition may really crystallise or unmix.", "cell": "Number 1 of 6. One cell's values scatter about the glass's.", "atoms_in_the_cell": {"Al": 20, "O": 60, "Sc": 20}, "structure": {"method": "A learned potential's quench, last relaxed in r²SCAN+rVV10 by our DFT code.", "cubic_cell_side_angstrom": 10.384, "positions_angstrom": {"Al": [[6.24, 3.32, 0.16], [2.0, 3.59, 6.29], [1.89, 0.39, 9.71], [0.64, 9.29, 1.84], [9.38, 7.31, 7.97], [8.48, 2.32, 2.02], [4.47, 3.3, 7.47], [0.45, 3.01, 0.17], [6.81, 8.22, 8.96], [10.16, 1.83, 7.93], [2.54, 0.82, 6.93], [0.35, 9.23, 5.74], [1.33, 1.86, 3.5], [3.18, 9.96, 4.21], [1.88, 4.79, 1.78], [9.85, 4.71, 7.96], [6.92, 5.6, 9.22], [3.5, 2.97, 0.11], [1.63, 6.58, 6.81], [3.8, 5.79, 4.56]], "O": [[5.02, 6.87, 5.38], [3.25, 4.21, 5.09], [8.75, 2.82, 3.67], [9.39, 9.18, 0.99], [10.26, 8.51, 4.19], [1.94, 10.0, 5.74], [2.99, 1.3, 3.91], [2.0, 2.11, 10.3], [6.99, 0.01, 4.98], [5.94, 4.07, 6.87], [7.8, 8.7, 3.29], [8.34, 5.83, 7.62], [10.31, 3.35, 8.96], [7.7, 6.95, 10.02], [3.12, 0.13, 8.43], [2.49, 6.87, 5.3], [3.78, 2.01, 6.45], [7.25, 3.53, 1.64], [7.72, 0.75, 2.23], [1.89, 9.69, 0.67], [7.48, 7.75, 5.64], [4.7, 2.73, 9.17], [9.61, 1.95, 0.77], [4.81, 10.0, 3.09], [6.19, 1.29, 7.18], [6.78, 9.41, 10.28], [2.39, 8.89, 3.07], [9.15, 3.32, 6.82], [5.11, 4.96, 3.44], [2.86, 5.84, 2.84], [0.01, 5.74, 4.04], [5.82, 6.7, 8.22], [7.48, 3.95, 9.32], [0.95, 2.91, 4.85], [4.7, 2.85, 1.4], [6.69, 1.58, 10.31], [8.38, 8.7, 8.21], [5.68, 2.31, 3.84], [5.77, 9.23, 7.9], [0.31, 4.59, 1.02], [4.41, 9.56, 5.5], [3.87, 7.28, 0.28], [2.88, 7.17, 7.91], [2.98, 4.68, 0.37], [0.33, 0.49, 2.95], [4.39, 0.25, 0.51], [3.12, 4.39, 7.72], [1.36, 2.09, 7.18], [5.57, 7.64, 2.32], [0.78, 4.99, 6.7], [9.48, 0.03, 5.89], [7.85, 5.18, 4.8], [0.27, 0.47, 9.05], [0.27, 7.79, 6.82], [5.56, 5.1, 10.34], [0.76, 7.4, 1.69], [10.32, 6.22, 9.01], [2.01, 3.15, 2.42], [8.49, 1.16, 8.21], [8.38, 6.46, 2.11]], "Sc": [[9.73, 4.06, 4.93], [6.01, 8.58, 4.23], [3.74, 5.9, 9.2], [6.72, 6.0, 6.25], [5.72, 1.03, 1.88], [3.73, 8.98, 1.41], [8.74, 6.97, 4.04], [7.41, 2.83, 7.69], [9.79, 6.41, 0.68], [7.71, 10.12, 6.86], [4.72, 6.0, 1.62], [8.68, 0.31, 10.17], [4.35, 8.12, 6.94], [3.86, 3.16, 3.43], [1.35, 7.14, 3.6], [7.47, 8.17, 1.42], [5.32, 0.49, 9.16], [6.88, 3.95, 3.55], [8.79, 10.34, 3.85], [5.35, 1.06, 5.37]]}}, "density": {"method": "The volume that VASP's r²SCAN+rVV10 gave after the learned potential's quench.", "known_error": "It was 4% from the measured density (root mean square) in 45 oxide glasses and dense films.", "g_per_cm3": 3.56}, "thermal_conductivity": {"method": "Calculated by the harmonic theory of Allen and Feldman, in r²SCAN+rVV10 without spin, by our plane-wave PAW DFT code. That relaxed the cell's atoms again at its volume, to 0.003 eV/Å, and found its force constants by perturbation theory, at 500 eV and Γ. They were interpolated to 4×4×4 wavevectors, with the long-ranged forces of the Born charges. A mode's diffusivity sums its couplings to the others by the heat flux, and we gave that sum's delta function a Gaussian's standard deviation of 1.3 meV, which is four spacings of the lower half of the modes. The modes have Bose–Einstein statistics, and the structure is frozen at every temperature. Anharmonicity, the long free paths of sound waves, any electrons' heat and a film's interfaces are left out.", "known_error": "It usually reads low, and it failed its check on films. For about 55 bulk oxide glasses at room temperature, it gave a median 0.8 of the measured value, and 0.65 to 1.1 for eight in ten. About a quarter of those were measured as diffusivities, which we multiplied by our own heat capacities. For 19 oxide and nitride films the median was 0.8 too, but that range was 0.5 to 1.6, and it predicted the changes between one laboratory's films no better than assuming none. In–Zn and In–Ga–Zn oxides read 0.45 to 0.75, and no oxide of Hf or Zr could be checked. Other temperatures are nearly unchecked, and the cold values can be much lower still, as Si₃N₄'s was at 100 K.", "at_300_k_w_per_m_k": 1.45, "along_x_y_and_z_at_300_k_w_per_m_k": [1.43, 1.43, 1.48], "by_temperature_w_per_m_k": {"100 K": 0.601, "150 K": 0.925, "200 K": 1.16, "250 K": 1.33, "300 K": 1.45, "400 K": 1.6, "500 K": 1.68, "600 K": 1.73}}, "dielectric_response": {"method": "Perturbation theory in r²SCAN+rVV10 by our DFT code, on a shifted 2×2×2 mesh, with the ions' part from the harmonic modes at Γ. One soft mode can dominate that part in a cell.", "known_error": "These weren't themselves checked against measurements. In 356 oxide cells both constants were a median 2% above those of a method in VASP, whose static constant erred by about 25% against measured oxides. That one was 1.6 to 1.8 times too high for five of nine films with much La or Zr, and only 0.4 to 0.6 of the four highest measured constants, those of Nb₂O₅, SrTa₂O₆, LaLuO₃ and a bismuth borate.", "electronic_dielectric_constant": 3.61, "static_dielectric_constant": 14.1, "mean_born_charges_e": {"Al": 2.89, "O": -2.16, "Sc": 3.6}}, "notes_on_the_results": {"remarks": ["1 of the 6 melts showed Bragg peaks at first, and ended amorphous only when cooled again, faster."]}, "run_times": ["r²SCAN+rVV10 relaxation, perturbation theory with a field and Allen–Feldman sums in our DFT code (100 atoms): 380 s on 16 vCPUs (AMD EPYC)."]}